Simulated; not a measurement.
{"formula": "RuS3O9", "space_group": "Cc", "property": "band gap", "method": {"name": "HSE06, without phonons or spin–orbit coupling, but for the values that name the coupling", "program": "dft", "known_error": "In our tests on 13 compounds of Ru, Rh or Os without moments, to which it gave under 2.3 eV, HSE06's gap was always wider than the measured one, by 0.35 eV on average."}, "notes": ["If this gap lies between the filled and the empty d levels of Ru, excitations within that shell can absorb light far below it.", "Coordinates of k are in the reciprocal axes of the conventional cell."], "structure": {"cell": {"a": 12.879, "b": 7.667, "c": 9.354, "beta": 130.02}, "sites": [["Ru", "4a", 0, 0.2332, 0], ["S", "4a", 0.0952, 0.4214, 0.7863], ["S", "4a", 0.2016, 0.0563, 0.2265], ["S", "4a", 0.3408, 0.4531, 0.633], ["O", "4a", 0.0245, 0.4252, 0.8637], ["O", "4a", 0.0626, 0.2778, 0.6686], ["O", "4a", 0.0945, 0.4049, 0.2226], ["O", "4a", 0.1657, 0.1094, 0.0442], ["O", "4a", 0.2551, 0.3991, 0.9656], ["O", "4a", 0.2556, 0.3093, 0.5897], ["O", "4a", 0.3307, 0.1303, 0.3974], ["O", "4a", 0.3807, 0.4491, 0.2956], ["O", "4a", 0.4583, 0.4217, 0.6457]], "relaxed_in": "r²SCAN", "starting_structure": "a calculated one from the Alexandria database"}, "values": {"band_gap_eV": 2.78, "gap_type": "indirect", "valence_top_at": "Γ", "conduction_bottom_at": "zone-boundary point k = (1, 0, 0)", "least_direct_gap_eV": 2.85, "least_direct_gap_at": "zone-boundary point k = (1, 0, 0)", "band_gap_with_spin_orbit_eV": 2.75}, "ground_state": {"method": "r²SCAN", "program": "dft", "energy_above_hull_meV_per_atom": 45, "band_gap_eV": 1.62, "magnetic_order": "none"}, "notes_on_the_results": {"notes": ["The gap with spin–orbit coupling is HSE06's, less the 0.03 eV that the coupling takes from the gap in r²SCAN on this structure."]}, "run_times": {"this_property": ["HSE06 single point with band energies (26 atoms, 3×3×3 k-mesh, bands at 8 k-points): 42 s on 16 vCPUs (AMD EPYC).", "r²SCAN+SOC single point with band energies (26 atoms, 3×3×3 k-mesh, with a search for the band edges over many further k-points): 84 s on 16 vCPUs (AMD EPYC).", "Together these used 34 vCPU-minutes.", "Of these, the runs added for a study of the band edges with spin–orbit coupling (methods run: r²SCAN+SOC) used 22 vCPU-minutes.", "A calculation may also rest on runs that weren't added for it."]}}